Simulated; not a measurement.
{"formula": "Y2Ir2Ge", "space_group": "C2/c", "property": "orbital make-up of the electronic states", "method": {"name": "r²SCAN, with Löwdin's projections of the states", "program": "our DFT code", "known_error": "In our tests on 61 crystals, our DFT code and VASP agreed within 0.05 eV on a centre and 1 point on a share nine times in ten, but another choice of orbitals often changes a share by 10 to 60% of itself, and typically moves a centre by 0.1 eV, or by 0.3 for an early metal's d and 0.7 for a metal's p."}, "notes": ["Our DFT code projects the states on free atoms' orbitals, made orthogonal by Löwdin's method, and our own script averages over energy, so counts and shares are approximate.", "A shell's centre is the mean energy of the middle 80% of its filled states, over all its element's atoms, and its marks are the means around their 10% and 90% points. Its count includes its share of the bonds, so a formally empty shell has one too.", "Energies are from the Fermi level, and states are counted down to −12 eV, or −17 for Y 4d, Ge 4s and Ge 4p. A shell may have gaps between its marks, so its centre is a mean and needn't be a level. Weight in a distant band can pull a mark far out, and the centre too.", "Densities of states are of both spins, and are converged to about 5%, except beside narrow peaks and in dips. Those at the Fermi level are averaged over about 0.1 eV, so beside a steep edge they take in its tail.", "The rest of the states lies in shells that aren't named, such as most elements' outer s, or in no orbital, as between the atoms. Most metals' empty p shells aren't projected on, so their neighbours' counts and shares take in part of that weight.", "The d shell of Y is wide enough to take in part of the neighbours' states, so its weight in the filled states and at the Fermi level can be too high.", "These states are calculated without spin–orbit coupling, which would split Ir 5d."], "values": {"filled_shells": {"Y 4d": {"electrons_per_atom": 2.0, "centre_eV": -2.82, "lower_mark_eV": -6.0, "upper_mark_eV": -0.4}, "Ir 5d": {"electrons_per_atom": 8.1, "centre_eV": -2.92, "lower_mark_eV": -4.7, "upper_mark_eV": -1.2}, "Ge 4s": {"electrons_per_atom": 1.4, "centre_eV": -9.44, "lower_mark_eV": -10.3, "upper_mark_eV": -3.8}, "Ge 4p": {"electrons_per_atom": 2.9, "centre_eV": -3.75, "lower_mark_eV": -5.9, "upper_mark_eV": -0.9}}, "states_at_the_fermi_level_per_eV_per_atom": 0.66, "mean_states_per_eV_per_atom_in_ranges_from_the_fermi_level": {"−1.5 to 0 eV": 0.6, "−0.3 to 0 eV": 0.53, "0 to 0.3 eV": 0.76, "0 to 1.5 eV": 0.7}, "shares_at_the_fermi_level_percent": {"Y 4d": 48, "Ir 5d": 25, "Ge 4p": 10, "Ge 4s": 1, "the rest": 16}, "states_at_the_fermi_level_per_eV_per_atom_of_its_element": {"Y 4d": 0.79, "Ir 5d": 0.41, "Ge 4s": 0.037, "Ge 4p": 0.34}}, "structure": {"cell": {"a": 9.822, "b": 5.449, "c": 7.704, "beta": 102.9}, "sites": [["Y", "8f", 0.1477, 0.1444, 0.1492], ["Ir", "8f", 0.1336, 0.3651, 0.5003], ["Ge", "4e", 0, 0.6358, 0.25]], "relaxed_in": "r²SCAN", "starting_structure": "a calculated one from the Alexandria database"}, "ground_state": {"method": "r²SCAN", "program": "our DFT code", "energy_above_hull_meV_per_atom": 5, "magnetic_order": "none"}, "notes_on_the_results": {"notes": ["Within 1.5 eV of the Fermi level the density of states, per eV and atom and averaged over about 0.1 eV, is highest (0.96) at +0.80 eV. Within 1.5 eV of the Fermi level it is lowest (0.39) at −0.75 eV."]}, "run_times": {"this_property": ["Our DFT code, r²SCAN single point with density of states (10 atoms, 320 k-points, 1,764-point k-mesh for the density of states): 47 s on 16 vCPUs (AMD EPYC)."]}}